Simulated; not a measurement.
{"film": "amorphous In–Ga–Zn oxide (In:Ga:Zn = 2:3:1)", "defect": "none", "method": "Plane-wave PAW DFT in VASP 6.6.1, with the potentials In_d, Ga_d_GW, Zn, O and H, at 450 eV, in a periodic amorphous cell of about 72 metal atoms, made self-consistent at the one k-point (¼, ¼, ¼). Each run begins with a rough one in PBEsol, which in a charged cell gives a BRMIX warning, as it starts from neutral atoms. Every run is a single point at a structure that r²SCAN relaxed in our DFT code, in a cell that a learned potential had quenched. The O K edge is the absorption of X-rays by one O's 1s electron, in the dipole approximation, as the mean of three polarisations. The cell is made self-consistent, without spin, with a whole 1s electron or half of one taken from that O and from the cell, in the meta-GGA r²SCAN or LAK. With that density held, the empty levels are found at four special k-points. A line's energy is its level, plus the cost in total energy of the whole hole in the same functional, plus one constant for each method, which puts crystalline ZnO's highest peak at 537.6 eV, the median of seven published spectra, which span 1.1 eV. Lines are Gaussians, 1 eV wide at half height, and there are no vibrations or excitations of a second electron. Everything is for 528 to 548 eV. The edge is where the cross-section first reaches 0.25 Mb, the mean energy is weighted by it, and a peak is a maximum that stands out by 3% of the highest. An initial-state shift is the depth of r²SCAN's 1s level with no hole, less the mean in the perfect cell. The O were drawn at random. In, Ga and Zn count as bonded to O within 2.65, 2.35 and 2.5 Å, and to H within 2.45, 2.2 and 2.25, and H to O within 1.3.", "film's_making": "The film is modelled by 8 cubic, periodic and stoichiometric cells of 174 atoms, with no surface and no hydrogen of their own. A learned potential cooled each from a melt, at 10 K/ps from 1,900 to 700 K, at no pressure. r²SCAN relaxed the cells to zero pressure, though a cube keeps a shear stress of about 1 GPa, and aged them: it put a vacancy (neutral, and +2) or a proton at each O, or a hydride beside each metal atom, relaxed, undid that and relaxed again, and kept any form that was over 0.04 eV lower with no O–O or metal–metal bond. A wider search can still find lower ones. A sputtered or ALD film isn't made so, and its structure may differ.", "known_errors": "At three sites in r²SCAN with a whole hole, a 3×3×3 mesh in place of the four k-points changed the cross-section by 1% on average, and moved the edge and peaks by at most 0.1 eV, though a faint peak can come or go. No larger cell was tried, and no second code has repeated a spectrum.", "lab_check": "Six measured peaks of crystalline β-Ga₂O₃, In₂O₃ and Mg(OH)₂ were compared with our nearest ones. On the scale that we had fixed beforehand, from the highest peaks of ZnO and MgO, r²SCAN's with a whole hole were 1.0 eV off on average, or 30% of the peaks' spacing, which misses our bar of 15%. That matched different peaks of MgO, so after seeing the spectra we set the scale here on ZnO alone. On it the miss is 0.5 eV (15%) with a whole hole in either functional, which is no fresh test. Half a hole does as well on the oxides, but gives no separate first peak in the hydroxide. The heights weren't checked, and we found no measured spectrum of a film like these or of a defect.", "series": "O K edges: perfect cells of amorphous In–Ga–Zn oxide (In:Ga:Zn = 2:3:1)", "cell": {"name": "cell 4", "atoms": "In24 Ga36 Zn12 O102", "side_Å": 13.04, "film's_density_g/cm³": 5.81}, "atoms": [{"O": "atom 97", "neighbours_(and_how_many_O_each_metal_has)": "Ga at 1.95 Å (5 O), In at 2.18 Å (6 O), In at 2.18 Å (6 O), In at 2.32 Å (5 O)", "initial-state_shift_in_r²SCAN_eV": -0.39, "cross-section_in_Mb_at_every_0.5_eV_from_528_eV": {"r²SCAN, whole hole": "0.00 0.00 0.00 0.00 0.00 0.02 0.06 0.16 0.30 0.54 0.85 0.90 0.74 0.59 0.53 0.60 0.76 0.85 0.85 0.86 0.86 0.87 0.94 0.88 0.68 0.51 0.48 0.46 0.40 0.34 0.30 0.30 0.33 0.35 0.34 0.33 0.33 0.33 0.32 0.31 0.33"}, "peaks_in_eV_(and_Mb)": {"r²SCAN, whole hole": "533.3 (0.92), 539.1 (0.94), 544.5 (0.35)", "r²SCAN, half a hole": "533.3 (0.80), 537.3 (1.07), 539.1 (1.21), 544.2 (0.43)", "LAK, whole hole": "533.3 (0.89), 539.0 (0.89), 544.6 (0.35)"}, "edge_eV": {"r²SCAN, whole hole": 531.85, "r²SCAN, half a hole": 531.76, "LAK, whole hole": 531.85}, "mean_energy_eV": {"r²SCAN, whole hole": 538.54, "r²SCAN, half a hole": 538.8, "LAK, whole hole": 538.55}}, {"O": "atom 147", "neighbours_(and_how_many_O_each_metal_has)": "Zn at 1.97 Å (5 O), Ga at 1.98 Å (5 O), In at 2.24 Å (5 O), In at 2.41 Å (5 O)", "initial-state_shift_in_r²SCAN_eV": -0.46, "cross-section_in_Mb_at_every_0.5_eV_from_528_eV": {"r²SCAN, whole hole": "0.00 0.00 0.00 0.00 0.00 0.03 0.09 0.22 0.41 0.72 1.03 1.02 0.79 0.68 0.64 0.59 0.59 0.72 0.82 0.75 0.65 0.67 0.68 0.67 0.67 0.65 0.61 0.54 0.44 0.39 0.38 0.40 0.41 0.43 0.42 0.38 0.34 0.29 0.29 0.30 0.31"}, "peaks_in_eV_(and_Mb)": {"r²SCAN, whole hole": "533.2 (1.08), 537.0 (0.82), 538.8 (0.68), 544.7 (0.43)", "r²SCAN, half a hole": "533.4 (1.01), 536.8 (0.95), 539.5 (0.84), 544.3 (0.54)", "LAK, whole hole": "533.1 (1.04), 537.0 (0.77), 544.6 (0.42)"}, "edge_eV": {"r²SCAN, whole hole": 531.6, "r²SCAN, half a hole": 531.59, "LAK, whole hole": 531.49}, "mean_energy_eV": {"r²SCAN, whole hole": 538.47, "r²SCAN, half a hole": 538.75, "LAK, whole hole": 538.42}}, {"O": "atom 146", "neighbours_(and_how_many_O_each_metal_has)": "Ga at 1.86 Å (4 O), Ga at 2.06 Å (6 O), In at 2.20 Å (5 O), In at 2.23 Å (5 O)", "initial-state_shift_in_r²SCAN_eV": 0.68, "cross-section_in_Mb_at_every_0.5_eV_from_528_eV": {"r²SCAN, whole hole": "0.00 0.00 0.00 0.00 0.00 0.00 0.01 0.04 0.12 0.37 0.85 1.27 1.14 0.74 0.56 0.61 0.69 0.68 0.68 0.76 0.77 0.74 0.77 0.79 0.73 0.70 0.68 0.62 0.54 0.48 0.38 0.30 0.30 0.32 0.32 0.30 0.30 0.30 0.29 0.28 0.28"}, "peaks_in_eV_(and_Mb)": {"r²SCAN, whole hole": "533.6 (1.30), 539.3 (0.79)", "r²SCAN, half a hole": "533.8 (1.27), 537.5 (0.86), 539.6 (0.97)", "LAK, whole hole": "533.5 (1.27), 537.8 (0.75), 544.7 (0.33)"}, "edge_eV": {"r²SCAN, whole hole": 532.32, "r²SCAN, half a hole": 532.24, "LAK, whole hole": 532.23}, "mean_energy_eV": {"r²SCAN, whole hole": 538.59, "r²SCAN, half a hole": 538.89, "LAK, whole hole": 538.57}}, {"O": "atom 77", "neighbours_(and_how_many_O_each_metal_has)": "Ga at 1.86 Å (4 O), In at 2.12 Å (6 O), In at 2.30 Å (6 O), Zn at 2.39 Å (5 O)", "initial-state_shift_in_r²SCAN_eV": -0.48, "cross-section_in_Mb_at_every_0.5_eV_from_528_eV": {"r²SCAN, whole hole": "0.00 0.00 0.00 0.00 0.01 0.02 0.06 0.13 0.26 0.52 0.85 0.92 0.83 0.75 0.79 0.87 0.82 0.77 0.74 0.84 0.95 0.84 0.71 0.62 0.54 0.51 0.51 0.43 0.34 0.30 0.31 0.34 0.35 0.35 0.34 0.30 0.27 0.29 0.30 0.30 0.31"}, "peaks_in_eV_(and_Mb)": {"r²SCAN, whole hole": "533.4 (0.93), 535.5 (0.87), 538.0 (0.95), 543.8 (0.35)", "r²SCAN, half a hole": "535.4 (0.91), 537.7 (1.13), 540.6 (0.78)", "LAK, whole hole": "533.3 (0.87), 535.4 (0.88), 538.0 (0.91), 543.8 (0.35)"}, "edge_eV": {"r²SCAN, whole hole": 531.98, "r²SCAN, half a hole": 531.86, "LAK, whole hole": 531.98}, "mean_energy_eV": {"r²SCAN, whole hole": 538.31, "r²SCAN, half a hole": 538.58, "LAK, whole hole": 538.32}}, {"O": "atom 99", "neighbours_(and_how_many_O_each_metal_has)": "Ga at 1.83 Å (4 O), Ga at 1.87 Å (4 O), In at 2.00 Å (5 O)", "initial-state_shift_in_r²SCAN_eV": 0.27, "cross-section_in_Mb_at_every_0.5_eV_from_528_eV": {"r²SCAN, whole hole": "0.00 0.00 0.00 0.00 0.00 0.00 0.02 0.07 0.15 0.22 0.32 0.45 0.60 0.88 1.16 1.15 1.11 1.18 1.04 0.72 0.56 0.53 0.53 0.53 0.58 0.60 0.55 0.47 0.40 0.40 0.43 0.44 0.43 0.43 0.38 0.35 0.36 0.36 0.35 0.34 0.32"}, "peaks_in_eV_(and_Mb)": {"r²SCAN, whole hole": "535.2 (1.18), 536.5 (1.18), 540.4 (0.60), 543.3 (0.44)", "r²SCAN, half a hole": "536.7 (1.40), 540.5 (0.74)", "LAK, whole hole": "535.1 (1.16), 536.3 (1.15), 540.3 (0.56), 543.9 (0.43)"}, "edge_eV": {"r²SCAN, whole hole": 532.67, "r²SCAN, half a hole": 532.57, "LAK, whole hole": 532.64}, "mean_energy_eV": {"r²SCAN, whole hole": 538.92, "r²SCAN, half a hole": 539.3, "LAK, whole hole": 538.85}}, {"O": "atom 103", "neighbours_(and_how_many_O_each_metal_has)": "Ga at 1.81 Å (4 O), Ga at 1.97 Å (6 O), In at 2.16 Å (6 O)", "initial-state_shift_in_r²SCAN_eV": -0.53, "cross-section_in_Mb_at_every_0.5_eV_from_528_eV": {"r²SCAN, whole hole": "0.00 0.00 0.00 0.00 0.00 0.01 0.04 0.11 0.20 0.36 0.60 0.76 0.76 0.88 0.95 0.79 0.67 0.66 0.67 0.73 0.89 1.02 0.97 0.86 0.81 0.72 0.58 0.45 0.39 0.38 0.36 0.36 0.36 0.35 0.35 0.33 0.29 0.27 0.28 0.28 0.27"}, "peaks_in_eV_(and_Mb)": {"r²SCAN, whole hole": "534.9 (0.96), 538.6 (1.03)", "r²SCAN, half a hole": "535.0 (0.98), 538.7 (1.13)", "LAK, whole hole": "534.9 (0.93), 538.6 (0.98)"}, "edge_eV": {"r²SCAN, whole hole": 532.19, "r²SCAN, half a hole": 532.15, "LAK, whole hole": 532.16}, "mean_energy_eV": {"r²SCAN, whole hole": 538.65, "r²SCAN, half a hole": 539.04, "LAK, whole hole": 538.63}}, {"O": "atom 98", "neighbours_(and_how_many_O_each_metal_has)": "Ga at 1.86 Å (5 O), Ga at 1.87 Å (4 O), Ga at 1.93 Å (5 O)", "initial-state_shift_in_r²SCAN_eV": 0.62, "cross-section_in_Mb_at_every_0.5_eV_from_528_eV": {"r²SCAN, whole hole": "0.00 0.00 0.00 0.00 0.00 0.00 0.00 0.00 0.01 0.04 0.12 0.28 0.51 0.78 1.07 1.28 1.41 1.37 1.23 1.14 1.15 1.09 0.90 0.69 0.53 0.41 0.32 0.30 0.36 0.40 0.38 0.33 0.29 0.24 0.23 0.22 0.22 0.25 0.26 0.26 0.27"}, "peaks_in_eV_(and_Mb)": {"r²SCAN, whole hole": "536.1 (1.42), 542.6 (0.40)", "r²SCAN, half a hole": "538.4 (1.63), 542.2 (0.54)", "LAK, whole hole": "536.1 (1.45), 542.6 (0.39)"}, "edge_eV": {"r²SCAN, whole hole": 533.42, "r²SCAN, half a hole": 533.61, "LAK, whole hole": 533.35}, "mean_energy_eV": {"r²SCAN, whole hole": 538.56, "r²SCAN, half a hole": 539.13, "LAK, whole hole": 538.52}}, {"O": "atom 84", "neighbours_(and_how_many_O_each_metal_has)": "Ga at 1.83 Å (4 O), Ga at 1.92 Å (5 O), In at 2.40 Å (6 O)", "initial-state_shift_in_r²SCAN_eV": -0.22, "cross-section_in_Mb_at_every_0.5_eV_from_528_eV": {"r²SCAN, whole hole": "0.00 0.00 0.00 0.00 0.00 0.01 0.04 0.10 0.22 0.41 0.64 0.93 1.13 1.03 0.78 0.72 0.77 0.83 0.81 0.76 0.72 0.64 0.62 0.67 0.65 0.66 0.61 0.50 0.40 0.33 0.31 0.32 0.32 0.33 0.35 0.38 0.39 0.38 0.37 0.35 0.33"}, "peaks_in_eV_(and_Mb)": {"r²SCAN, whole hole": "534.1 (1.14), 536.6 (0.84), 539.6 (0.67), 545.9 (0.39)", "r²SCAN, half a hole": "534.3 (0.99), 537.5 (1.01), 540.4 (0.87), 546.4 (0.44)", "LAK, whole hole": "534.0 (1.12), 536.6 (0.80), 540.6 (0.63), 545.8 (0.38)"}, "edge_eV": {"r²SCAN, whole hole": 532.08, "r²SCAN, half a hole": 532.01, "LAK, whole hole": 532.05}, "mean_energy_eV": {"r²SCAN, whole hole": 538.58, "r²SCAN, half a hole": 538.9, "LAK, whole hole": 538.55}}], "mean_spectrum_of_those_atoms": {"cross-section_in_Mb_at_every_0.5_eV_from_528_eV": {"r²SCAN, whole hole": "0.00 0.00 0.00 0.00 0.00 0.01 0.04 0.10 0.21 0.40 0.66 0.82 0.81 0.79 0.81 0.83 0.85 0.88 0.86 0.82 0.82 0.80 0.76 0.71 0.65 0.59 0.54 0.47 0.41 0.38 0.36 0.35 0.35 0.35 0.34 0.32 0.31 0.31 0.31 0.30 0.30", "r²SCAN, half a hole": "0.00 0.00 0.00 0.00 0.01 0.03 0.07 0.13 0.23 0.40 0.58 0.71 0.75 0.76 0.78 0.79 0.87 0.95 1.00 1.02 1.01 1.00 0.98 0.93 0.86 0.81 0.74 0.64 0.55 0.49 0.45 0.44 0.44 0.43 0.40 0.38 0.37 0.36 0.35 0.34 0.34", "LAK, whole hole": "0.00 0.00 0.00 0.00 0.00 0.01 0.05 0.11 0.22 0.41 0.66 0.80 0.79 0.77 0.79 0.81 0.84 0.86 0.81 0.77 0.78 0.76 0.73 0.68 0.62 0.57 0.53 0.47 0.41 0.38 0.35 0.34 0.34 0.34 0.33 0.32 0.30 0.30 0.30 0.29 0.30"}, "peaks_in_eV_(and_Mb)": {"r²SCAN, whole hole": "533.7 (0.83), 536.5 (0.88)", "r²SCAN, half a hole": "537.6 (1.02)", "LAK, whole hole": "533.6 (0.80), 536.4 (0.86)"}, "edge_eV": {"r²SCAN, whole hole": 532.13, "r²SCAN, half a hole": 532.08, "LAK, whole hole": 532.09}, "mean_energy_eV": {"r²SCAN, whole hole": 538.58, "r²SCAN, half a hole": 538.92, "LAK, whole hole": 538.55}}, "run_times": ["r²SCAN ground state, with core levels and field gradients, in VASP (174 atoms): 665 s on 16 vCPUs (Intel Xeon).", "r²SCAN single point with a core hole, and its absorption at that density, in VASP, 8 runs (174 atoms): 1,992 to 2,769 s each on 16 vCPUs (AMD EPYC, Intel Xeon).", "r²SCAN single point with half a core hole, and its absorption at that density, in VASP, 8 runs (174 atoms): 2,024 to 3,642 s each on 16 vCPUs (AMD EPYC, Intel Xeon).", "LAK single point with a core hole, and its absorption at that density, in VASP, 8 runs (174 atoms): 1,770 to 5,347 s each on 16 vCPUs (AMD EPYC, Intel Xeon).", "LAK ground state, with core levels and field gradients, in VASP (174 atoms): 785 s on 16 vCPUs (AMD EPYC)."]}